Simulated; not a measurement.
{"formula": "Ag4Hg3Sn2Se9", "space_group": "P1", "property": "point defect", "of": {"defect": "Sn vacancy", "site_is_one_of": [["Sn", "1a", 0.3714, 1.0151, 0.6146], ["Sn", "1a", 0.6569, 0.3387, -0.0367]]}, "method": {"name": "r²SCAN+rVV10 supercell at one k-point, searched from several starting structures in PBEsol, corrected for its size, and set against HSE06's band edges", "program": "VASP 6.6.1, with our DFT code for the band edges and the permittivity, and pydefect 0.10.1 for the correction"}, "notes": ["Charges from +2 to −4 were calculated, in a supercell of 54 atoms whose images lie 12.5 Å apart. There, at one mean-value k-point, away from Γ, VASP relaxed 47 defect structures with PBEsol, and then, with r²SCAN+rVV10, the best at each charge that the defect held. A relaxation stops, often at its first step in the second functional, once it is predicted to gain under 4 meV more in the first or 8 meV in the second, and that gain is counted. One that runs out of steps may have up to 50 meV left. The size correction (after Kumagai and Oba) uses a static permittivity taken as 13.1 to 16.2 by axis. In our DFT code's perturbation theory with r²SCAN a polar vibration is too near zero in frequency to fix the permittivity, and that vibration is taken as real and very soft. That functional gives this crystal a direct gap of only 0.55 eV, so the permittivity is a rough one, from a coarse k-mesh that avoids the points of high symmetry.", "Only the nearest neighbours are listed, so longer bonds may be left out.", "The remaining notes are on the crystal's structure and ground state.", "r²SCAN+rVV10 puts Cu's and Ag's filled d levels too high, so such a compound's gap is typically 0.6 to 1.1 eV too narrow, and can close."], "caution": "Some of these results are doubtful; see the notes after them.", "values": {"stable_charges": null, "transition_levels": null, "formation_energy_with_fermi_level_at_valence_band_top_eV": null, "formation_energy_with_fermi_level_in_mid_gap_eV": null}, "structure": {"cell": {"a": 7.378, "b": 7.234, "c": 10.409, "alpha": 93.43, "beta": 89.21, "gamma": 119.06}, "sites": [["Ag", "1a", 0, 0, 0], ["Ag", "1a", 0.0659, 0.6698, 0.2767], ["Ag", "1a", 0.0318, 0.348, 0.6717], ["Ag", "1a", 0.3008, 0.6136, -0.1065], ["Hg", "1a", 0.3139, 0.4265, 0.3386], ["Hg", "1a", 0.8131, 0.8084, 0.5416], ["Hg", "1a", 0.6887, 0.0466, 0.2542], ["Sn", "1a", 0.3714, 1.0151, 0.6146], ["Sn", "1a", 0.6569, 0.3387, -0.0367], ["Se", "1a", -0.0422, 0.3379, 0.4113], ["Se", "1a", 0.0542, 0.0065, 0.729], ["Se", "1a", 0.4078, 0.6944, 0.658], ["Se", "1a", 0.3436, 1.0438, 0.3731], ["Se", "1a", 0.3401, 0.3562, 0.0456], ["Se", "1a", 0.6812, 0.366, 0.7123], ["Se", "1a", 0.6359, -0.0166, 0.0061], ["Se", "1a", 0.6955, 0.6849, 0.3146], ["Se", "1a", 1.0104, 0.649, 0.0267]], "relaxed_in": "r²SCAN+rVV10", "starting_structure": "a calculated one from the Materials Project"}, "ground_state": {"method": "r²SCAN+rVV10", "program": "our DFT code", "energy_above_hull_meV_per_atom": 28, "magnetic_order": "none"}, "notes_on_the_results": {"notes": ["The band edges are HSE06's, by our DFT code, 1.0 eV apart. Aligned by the mean electrostatic potential, HSE06's valence-band top lies 0.31 eV below r²SCAN+rVV10's, and its conduction-band bottom 0.18 eV above r²SCAN+rVV10's, whose gap is 0.51 eV with the supercell's settings. These values leave out spin–orbit coupling, which narrows the ground state's gap by 0.03 eV. Unless it is said below, a deep level stays put while those edges move, so its depth changes by that edge's shift.", "The defect's levels aren't settled, since at a charge of +2, +1, 0, −1, −2 and −4 the whole cell rearranged. Started from the same rearrangement, the perfect supercell gains nothing that matters in PBEsol, so the rearrangement is the defect's own, and reaches too far for this cell.", "The study goes on without counting those runs of the defect, so none of the numbers below is settled. That leaves no calculated state at a charge of +2, +1, 0, −1, −2 and −4, though one there may be stable. It may lie far lower, so any formation energy below may be far too high, and any charge beyond those that were calculated is a guess. As the Fermi level rises through the gap, the defect's charge goes from 0 to −1, then −2, then −3. (0/−1) isn't settled: at a charge of 0, a state that holds its hole may be missing. (−1/−2) isn't settled: at a charge of −1, a state that holds its hole may be missing. (−2/−3) isn't settled: at a charge of −2, a state that holds its hole may be missing. It isn't known whether the defect can turn positive. But one of the defect's orbitals is on the border between those that move with their band edge and those that don't, which leaves its formation energy unsettled.", "At a charge of −3, with one unpaired electron and 36% of the atoms' spin on two Se and one Ag, one Hg atom nearby moves 1.1 Å towards the site, and then has 4 Se at 2.59 to 2.82 Å, while 2 other Hg atoms move 0.7 to 1.1 Å.", "Formation energy, not settled: 2.53 eV with the Fermi level in mid-gap (3.57 eV or less at the valence-band top and 1.03 eV at the conduction-band bottom), under the conditions of growth that favour the defect most, with a chemical potential, counted from the element at 0 K, of −1.24 eV for Sn, in equilibrium with solid SnSe₂ from the Materials Project, solid Ag₈SnSe₆ from the Materials Project and solid AgSe₂ (structure by analogy). Under the conditions that favour it least, it costs 0.29 eV more. These energies put the crystal 28 meV per atom above its competing phases of other formulas, which is within the functional's error, so it is taken as level with them, which narrows the chemical potentials' range or fixes them.", "At a charge of +2, +1, 0, −1 and −2 at least one starting structure didn't settle, or rearranged the whole cell, and is left out. It didn't settle on every site, so a lower one may have been missed. At a charge of −2 or above, the vacancy's holes can bond the anions around it in many ways. So further starting structures brought those anions together, or moved one towards the empty site. The most promising new structures, if any, were also relaxed in r²SCAN+rVV10, and count where it finds them clearly lower. A still lower one isn't ruled out.", "These further numbers aren't settled. States at a charge of +2, +1, 0, −1, −2 and −4 aren't counted, since the whole cell rearranged. If they are counted, then by r²SCAN+rVV10's own states, at +2, +1, 0, −1, −2, −3 and −4, (−1/−2) lies 0.74 eV inside the valence band, (+2/+1) lies 0.20 eV above the valence-band top, the metastable (0/−1) lies 0.25 eV above the valence-band top, (+1/−2) lies 0.44 eV below the conduction-band bottom, (−2/−3) lies 0.42 eV inside the conduction band, the uncounted state at a charge of 0 misses being stable by 1.62 eV, the uncounted state at a charge of −1 misses being stable by 1.30 eV and the uncounted state at a charge of −4 misses being stable by 0.57 eV. A carrier in a wide orbital is counted from its band edge there, and moves with it from r²SCAN to HSE06. The energy of so spread a hole depends on the cell. At its one k-point, the perfect crystal's highest filled level lies 0.11 eV below the valence-band top. In PBEsol the perfect supercell rearranges too, and falls by 0.45 eV, so a rearranged cell's energy may include a gain that isn't the defect's. The formation energy in mid-gap is then 1.42 eV, under the conditions of growth that favour the defect most.", "The test by which the rearrangement is called the defect's own counts from a perfect supercell that had already rearranged with no defect. By PBEsol, that cell's atoms had moved by 0.33 Å in the root mean square, and it had fallen by 0.45 eV (8 meV per atom). So at the search's rough settings the crystal itself isn't stable, and the rearrangement may not be the defect's own.", "The remaining notes are on the crystal's structure and ground state.", "The crystal's relaxation moved far from the starting structure."], "on_the_method": {"known_error": "This sort of defect wasn't checked systematically, but donors' levels deeper than 0.1 eV were 0.4 eV from measured ones on average, and anion vacancies' 0.6 eV; formation energies were 0.5 eV off for Schottky and Frenkel pairs, nearly all in halides, and a like calculation of neutral oxygen vacancies was 0.8 eV off."}}, "run_times": {"this_property": ["Our DFT code, r²SCAN single point (18 atoms, 24 k-points): 62 s on 4 vCPUs (Intel Xeon Platinum 8488C).", "Our DFT code, r²SCAN single point (18 atoms, 90 k-points): 22 s on 16 vCPUs (AMD EPYC).", "Our DFT code, r²SCAN single point with band energies, 2 runs (18 atoms, 60 k-points): 55 s (bands at 15 k-points) and 11 min (bands at 178 k-points) on 4 vCPUs (AMD EPYC).", "Our DFT code, r²SCAN single point with band energies (18 atoms, 60 k-points, bands at 7 k-points): 29 s on 16 vCPUs (AMD EPYC).", "Our DFT code, HSE06 single point, 2 runs (18 atoms, 32 k-points): 5.7 to 10 min each on 32 vCPUs.", "Our DFT code, r²SCAN single point with band energies (18 atoms, 48 k-points, bands at 4 k-points): 90 s on 4 vCPUs (Intel Xeon Platinum 8488C).", "Our DFT code, r²SCAN DFPT permittivity and Born charges with their ground state (18 atoms, 18 k-points): 62 s on one H100 GPU.", "Our DFT code, r²SCAN DFPT Γ-point phonons with their ground state (18 atoms, 18 k-points): 4.0 min on 16 vCPUs (Intel Xeon).", "pydefect, finite-size charge corrections, 43 runs: 2 to 4 s each on 4 vCPUs, summing to 1.7 min.", "Its runs, timed or not, include those on the perfect crystal, and any on an element, but not those behind its hull of competing phases."]}}